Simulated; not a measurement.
{"material": "amorphous Ge₂As₃Se₅", "defect": "electrons trapped by the film itself, singly and as a closed-shell pair", "method": "These results are calculated by density functional theory, in the hybrid HSE06 unless a key names another functional. The film is modelled by 6 periodic cells, with no surface, which were chosen from 10 for a low energy and a wide gap. First a learned NEP potential quenched them from the melt at about 0.5 K/ps under 0.3 GPa, and the learned PET-MAD-S 1.6 annealed those. r²SCAN then aged each by keeping whichever of over 100 local disturbances lowered it, and r²SCAN+rVV10 relaxed it to zero stress. Plain r²SCAN then relaxed its atoms once more. Each site is one cell, with the deepest trap that was found in it at each charge. A pair can lie elsewhere than a single carrier, or switch several bonds, so U needn't be one trap's. A plane-wave PAW code relaxed each charge at fixed volume and spin, first in r²SCAN (500 eV) from distorted starts and from the neighbouring charges' structures, and then in HSE06 (450 eV) from the best of those, at Γ. Spin–orbit coupling and zero-point motion are left out. Charged cells have Kumagai and Oba's correction, and vertical levels that of Gake et al., both in our own code, with the film's dielectric constants from perturbation theory in r²SCAN, at Γ in one to three of its cells.", "known_error": "The cell's size and the search weren't tested for this film. In oxides and nitrides each moved a site's level in HSE06 by about 0.2 eV, which is as large as many of these depths. A pair of carriers is seldom located here, and counts as trapped even where it isn't located.", "check_against_measurements": "Only one quantity was checked in a chalcogenide glass. In As₂Se₃, HSE06's U of a trapped electron or hole averaged −0.39 eV, with a standard deviation of 0.31 over 12 values, against −0.72 for native defects from photoconductivity. That has the right sign, but misses our bar of 0.3 eV, and the measured defects needn't be these.", "definitions": "A level is the Fermi level at which two relaxed charges are equal in energy, whatever barrier lies between them. A vertical level keeps the atoms of its first charge, and has no attraction between electron and hole. Each method's edges are its own highest filled and lowest empty levels of the same cell with nothing added. They can be tail states, and they and the film's own traps can lie on the miscoordinated atoms that a fast quench leaves. U is the level at which a charge gains an electron less that at which it loses one. A carrier counts as spread if under about half of it lies in a sphere of 15 atoms' volume. So small a cell can't hold a shallow, hydrogen-like state. A state with no unpaired electron is spin-restricted. Each method has its own state of each charge, which is the lowest that it found, except that one with a spread carrier has to be 0.7 eV lower to count. Charges that weren't tried can be lower, as the film itself can trap further carriers. A bond is any contact within 0.45 Å of the covalent radii's sum that no third atom bridges at over 80°. An atom's spin or share is that in its Voronoi cell.", "charges_tried": ["0", "−1", "−2"], "site": "6 of 6", "the_host_cells_atoms_by_number_of_bonds_in_r2scan": {"As": {"3": 30}, "Ge": {"2": 1, "3": 4, "4": 15}, "Se": {"2": 46, "3": 4}}, "structure_before_relaxing_made_from_the_r2scan_host": {"lattice_angstrom": [[13.815, 0.039, 0.106], [0.039, 14.004, 0.002], [0.118, -0.002, 14.655]], "positions_angstrom": {"As1": [2.29, 2.67, 13.88], "As2": [9.23, 10.46, 11.16], "As3": [7.93, 1.63, 14.01], "As4": [10.25, 3.71, 13.1], "As5": [9.76, 10.12, 6.75], "As6": [3.33, 11.2, 2.93], "As7": [1.01, 7.09, 10.97], "As8": [1.52, 0.71, 6.71], "As9": [3.0, 8.91, 3.91], "As10": [1.91, 3.77, 11.67], "As11": [7.56, 5.85, 1.48], "As12": [11.09, 4.23, 5.8], "As13": [8.24, -0.46, 12.7], "As14": [13.72, 2.97, 14.61], "As15": [0.49, 9.29, 9.85], "As16": [8.28, 2.77, 11.84], "As17": [6.67, -0.06, 3.84], "As18": [5.27, 4.17, 7.15], "As19": [9.42, 2.41, 5.45], "As20": [10.25, 5.49, 3.79], "As21": [13.48, 8.14, 12.93], "As22": [0.04, 0.48, 14.79], "As23": [9.65, 0.78, 11.07], "As24": [1.98, 8.98, 6.15], "As25": [8.92, 7.85, 1.16], "As26": [11.63, 1.89, 12.07], "As27": [9.31, 3.61, 8.98], "As28": [0.67, 0.71, 2.52], "As29": [13.77, 3.13, 2.46], "As30": [13.09, 14.24, 7.75], "Ge31": [3.05, 13.79, 10.39], "Ge32": [2.0, 10.82, 14.29], "Ge33": [5.1, 5.33, 3.6], "Ge34": [11.5, 3.49, 10.19], "Ge35": [12.16, 10.8, 3.92], "Ge36": [6.29, 11.47, 4.11], "Ge37": [12.26, 7.61, 1.43], "Ge38": [9.74, 12.46, 3.62], "Ge39": [11.06, 9.26, 8.74], "Ge40": [2.84, 2.9, 4.31], "Ge41": [4.91, 11.12, 13.33], "Ge42": [1.76, 11.43, 6.49], "Ge43": [6.2, 11.95, 9.77], "Ge44": [0.89, 2.22, 9.96], "Ge45": [11.56, 2.13, 2.65], "Ge46": [5.27, 3.74, 0.26], "Ge47": [7.06, 8.5, 9.01], "Ge48": [2.99, 11.93, 8.56], "Ge49": [4.28, 5.7, 9.89], "Ge50": [7.98, 11.01, 0.46], "Se51": [0.63, 7.21, 14.81], "Se52": [11.32, 5.34, 11.66], "Se53": [5.5, 1.59, 13.99], "Se54": [1.19, 11.4, 1.8], "Se55": [2.71, 12.69, 4.69], "Se56": [6.06, 12.34, 0.26], "Se57": [4.2, 3.54, 10.99], "Se58": [6.6, 6.05, 9.61], "Se59": [0.15, 10.48, 12.89], "Se60": [3.1, 12.66, 13.2], "Se61": [2.99, 1.45, 2.4], "Se62": [0.78, 2.62, 5.48], "Se63": [9.76, 5.39, 7.43], "Se64": [0.64, 8.75, 4.17], "Se65": [9.34, 8.16, 10.16], "Se66": [11.54, 10.82, 10.53], "Se67": [5.65, 7.14, 2.2], "Se68": [13.04, 8.05, 8.24], "Se69": [6.98, 5.23, 13.92], "Se70": [2.76, 1.72, 8.52], "Se71": [13.62, 0.09, 10.12], "Se72": [8.05, 12.76, 5.53], "Se73": [12.51, 6.18, 3.33], "Se74": [2.77, 5.24, 3.96], "Se75": [7.77, 8.9, 14.06], "Se76": [9.86, 12.17, 13.95], "Se77": [4.65, 2.31, 5.71], "Se78": [10.75, 6.7, 14.63], "Se79": [10.95, 8.96, 5.03], "Se80": [13.34, 3.65, 8.7], "Se81": [3.35, 7.21, 11.47], "Se82": [11.73, 9.9, 1.61], "Se83": [2.77, 9.63, 9.3], "Se84": [6.37, 5.61, 5.57], "Se85": [5.19, 11.54, 7.68], "Se86": [8.47, 14.08, 2.23], "Se87": [8.01, 8.51, 6.69], "Se88": [3.12, 4.7, 0.04], "Se89": [5.84, 3.31, 2.54], "Se90": [8.19, 10.48, 2.8], "Se91": [11.21, 0.93, 4.72], "Se92": [13.23, 11.91, 7.06], "Se93": [3.28, 5.47, 7.71], "Se94": [11.46, 0.37, 1.02], "Se95": [5.83, 10.15, 11.34], "Se96": [3.78, 9.27, 14.37], "Se97": [5.53, 14.01, 10.61], "Se98": [8.52, 11.84, 9.31], "Se99": [9.74, 3.61, 2.36], "Se100": [9.51, 1.58, 7.71]}}, "gap_in_hse06_ev": 1.82, "gap_in_r2scan_ev": 1.35, "levels": [{"charges": "0/−1", "above_valence_edge_in_hse06_ev": 1.16, "below_conduction_edge_in_hse06_ev": 0.66, "above_valence_edge_in_r2scan_ev": 0.76}, {"charges": "−1/−2", "above_valence_edge_in_hse06_ev": 1.1, "below_conduction_edge_in_hse06_ev": 0.72, "above_valence_edge_in_r2scan_ev": 0.85}, {"charges": "0/−2", "above_valence_edge_in_hse06_ev": 1.13, "below_conduction_edge_in_hse06_ev": 0.69, "above_valence_edge_in_r2scan_ev": 0.81}], "vertical_levels": [{"from_charge": "−1", "to_charge": "0", "above_valence_edge_in_hse06_ev": 0.51, "below_conduction_edge_in_hse06_ev": 1.31}, {"from_charge": "−1", "to_charge": "−2", "above_valence_edge_in_hse06_ev": 1.39, "below_conduction_edge_in_hse06_ev": 0.43}, {"from_charge": "−2", "to_charge": "−1", "above_valence_edge_in_hse06_ev": 0.81, "below_conduction_edge_in_hse06_ev": 1.01}], "u_by_charge_in_hse06_ev": {"−1": -0.06}, "states_in_hse06": [{"charge": "0", "unpaired_electrons": 0, "lowest_of_the_charges_tried_at_fermi_levels": "below 1.13 eV", "unpaired_electrons_tried_in_either_method": [0], "starts": {"HSE06": 1, "r²SCAN": 4}, "largest_force_ev_per_angstrom": 0.025}, {"charge": "−1", "unpaired_electrons": 1, "carriers": "bound", "correction_included_in_hse06_ev": 0.13, "shortest_new_or_shortened_bonds_of_the_film": ["Ge38–Ge50 at 2.55 Å", "Ge35–Ge38 at 2.65 Å"], "atoms_with_most_spin": [{"atom": "As17", "spin": 0.26, "bonds": "Se at 2.35, Se at 2.39, Ge at 2.57 Å"}, {"atom": "Ge36", "spin": 0.2, "bonds": "Se at 2.43, Se at 2.48, As at 2.57 Å"}], "other_minima": [{"uncorrected_energy_over_this_in_hse06_ev": 0.36, "unpaired_electrons": 1}, {"uncorrected_energy_over_this_in_hse06_ev": 0.53, "unpaired_electrons": 1}], "unpaired_electrons_tried_in_either_method": [1], "starts": {"HSE06": 6, "r²SCAN": 16}, "largest_force_ev_per_angstrom": 0.011, "relaxed_positions_of_atoms_that_moved_over_0.15_angstrom": {"As2": [9.27, 10.31, 11.27], "As5": [9.57, 10.0, 6.8], "As6": [3.28, 11.26, 2.76], "As9": [2.91, 8.95, 3.68], "As11": [7.53, 5.97, 1.59], "As12": [11.27, 4.35, 5.81], "As13": [8.15, -0.29, 12.53], "As16": [8.32, 2.99, 11.91], "As17": [7.42, 0.51, 4.39], "As19": [9.62, 2.52, 5.49], "As23": [9.54, 1.0, 10.95], "As24": [1.98, 8.94, 5.96], "As25": [8.84, 8.02, 1.29], "As27": [9.41, 3.76, 8.99], "Ge35": [11.24, 10.98, 3.78], "Ge36": [6.21, 12.42, 5.2], "Ge38": [8.8, 11.46, 2.88], "Ge39": [10.97, 9.14, 8.73], "Ge41": [4.98, 11.25, 13.46], "Ge42": [1.82, 11.37, 6.37], "Ge47": [7.02, 8.44, 9.16], "Ge48": [3.03, 11.82, 8.46], "Ge50": [8.25, 11.17, 0.4], "Se52": [11.49, 5.34, 11.83], "Se56": [6.23, 12.46, 0.26], "Se59": [0.23, 10.53, 12.77], "Se63": [9.89, 5.49, 7.4], "Se64": [0.58, 8.96, 4.02], "Se72": [8.51, 12.99, 5.9], "Se75": [7.81, 9.03, 14.13], "Se76": [9.88, 12.33, 13.52], "Se78": [10.6, 6.73, 14.79], "Se79": [10.69, 8.9, 5.0], "Se83": [2.69, 9.51, 9.12], "Se85": [5.26, 11.17, 7.79], "Se86": [8.44, 13.85, 2.36], "Se87": [7.85, 8.38, 6.84], "Se90": [6.72, 10.58, 3.69], "Se95": [5.77, 10.18, 11.48], "Se96": [3.8, 9.4, 14.45], "Se97": [5.52, 14.0, 10.38], "Se98": [8.57, 11.76, 9.47], "Se100": [9.69, 1.72, 7.76]}}, {"charge": "−2", "unpaired_electrons": 0, "carriers": "paired, and not located", "lowest_of_the_charges_tried_at_fermi_levels": "above 1.13 eV", "correction_included_in_hse06_ev": 0.55, "shortest_new_or_shortened_bonds_of_the_film": ["Ge38–Ge50 at 2.53 Å", "Ge35–Ge38 at 2.63 Å"], "unpaired_electrons_tried_in_either_method": [0], "starts": {"HSE06": 1, "r²SCAN": 59}, "largest_force_ev_per_angstrom": 0.03, "relaxed_positions_of_atoms_that_moved_over_0.15_angstrom": {"As5": [9.62, 10.12, 6.6], "As6": [3.4, 11.29, 3.07], "As9": [3.1, 8.99, 4.02], "As11": [7.6, 6.04, 1.57], "As13": [8.17, -0.25, 12.42], "As15": [0.35, 9.2, 9.85], "As16": [8.22, 3.04, 11.84], "As20": [10.37, 5.43, 3.72], "As23": [9.5, 1.11, 10.84], "As25": [9.0, 8.04, 1.23], "As26": [11.53, 1.97, 11.98], "As27": [9.35, 3.74, 8.9], "Ge31": [2.95, 13.73, 10.48], "Ge32": [2.26, 10.8, 14.35], "Ge34": [11.5, 3.64, 10.17], "Ge35": [11.66, 11.0, 3.63], "Ge36": [6.05, 11.75, 4.58], "Ge37": [12.38, 7.52, 1.47], "Ge38": [9.29, 11.55, 2.63], "Ge39": [10.93, 9.29, 8.6], "Ge41": [5.23, 11.16, 13.46], "Ge48": [2.87, 11.88, 8.63], "Ge50": [8.64, 11.19, 0.21], "Se55": [2.49, 12.73, 4.72], "Se56": [6.54, 12.4, 0.2], "Se59": [0.53, 10.43, 12.8], "Se60": [3.37, 12.66, 13.34], "Se63": [9.83, 5.44, 7.3], "Se64": [0.74, 8.83, 4.07], "Se66": [11.45, 10.83, 10.39], "Se69": [6.99, 5.37, 14.03], "Se72": [7.66, 13.11, 5.89], "Se75": [8.19, 9.04, 13.93], "Se76": [10.05, 12.47, 13.21], "Se78": [10.74, 6.58, 14.87], "Se82": [11.87, 9.8, 1.42], "Se83": [2.6, 9.56, 9.23], "Se85": [5.04, 11.4, 7.78], "Se86": [8.53, 13.82, 2.32], "Se90": [7.44, 10.24, 3.28], "Se96": [4.09, 9.33, 14.52]}}], "converged_relaxations_on_16_vcpus": {"HSE06": {"count": 8, "median_seconds": 625, "longest_seconds": 912}, "r²SCAN": {"count": 79, "median_seconds": 70, "longest_seconds": 182}}}